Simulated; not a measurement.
{"formula": "Na2Pb3HfSe6", "space_group": "C2/m", "property": "Bader charges", "method": {"name": "r²SCAN+rVV10, with Bader's analysis of the density", "program": "our DFT code", "known_error": "In our tests on over 100 crystals, our DFT code's and VASP's mean charges of an element differed by 0.01 e in the median, and by about 0.3 e at most, in perchlorates, where our DFT code's match a calculation with all the electrons."}, "notes": ["A Bader charge is not an oxidation state: in a salt it's usually smaller, and in an alloy it also counts how the atoms share the space.", "Our own script averages the atoms' charges, and gives any maximum of the density on a bond between two like atoms of a non-metal or metalloid to those atoms.", "The values leave out spin–orbit coupling.", "The remaining notes are on the crystal's structure and ground state.", "Without spin–orbit coupling, the gap in r²SCAN+rVV10 of a compound of Pb, Bi or Po can be far wider than the real one, as it is in PbTe and Bi₂Te₃.", "With spin–orbit coupling a gap in r²SCAN+rVV10 is usually too narrow, so it needn't be nearer the real one than the gap without."], "values": {"mean_charges_e": {"Na": 0.85, "Pb": 0.96, "Hf": 2.1, "Se": -1.12}, "mean_basin_volumes_Å3": {"Na": 9.4, "Pb": 25.7, "Hf": 13.8, "Se": 34.3}}, "structure": {"cell": {"a": 7.32, "b": 12.585, "c": 7.244, "beta": 109.15}, "sites": [["Na", "4g", 0, 0.1671, 0], ["Pb", "2c", 0, 0, 0.5], ["Pb", "4h", 0, 0.3341, 0.5], ["Hf", "2b", 0, 0.5, 0], ["Se", "4i", 0.2737, 0, 0.2358], ["Se", "8j", 0.2271, 0.3486, 0.2215]], "relaxed_in": "r²SCAN+rVV10", "starting_structure": "a calculated one from the Alexandria database"}, "ground_state": {"method": "r²SCAN+rVV10", "program": "our DFT code", "energy_above_hull_meV_per_atom": 33, "magnetic_order": "none"}, "run_times": {"this_property": ["Our DFT code, r²SCAN+rVV10 single point with Bader charges (12 atoms, 5×5×5 k-mesh): 11 s on 16 vCPUs (Intel Xeon)."]}}